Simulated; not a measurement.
{"formula": "CuAuSe4", "space_group": "P2_1/m", "property": "point defect", "of": {"defect": "F on Se's site", "site": ["Se", "2e", 0.6541, 0.25, 0.0675]}, "method": {"name": "HSE06 supercell at one k-point, with the atoms held where r²SCAN left them after a search in PBEsol, and corrected for its size", "program": "VASP 6.6.1, with our DFT code for the band gap and the permittivities, and pydefect 0.10.1 for the correction"}, "notes": ["Only the nearest neighbours are listed, so longer bonds may be left out.", "A shallow level's depth isn't the hybrid's own, since the model takes its mass and permittivity from the study in r²SCAN.", "The remaining notes are on the crystal's structure and ground state.", "r²SCAN puts Cu's and Ag's filled d levels too high, so such a compound's gap is typically 0.6 to 1.1 eV too narrow, and can close."], "values": {"host_band_gap_eV": 0.48, "stable_charges": [1, 0], "transition_levels": [{"charges": "+1/0", "above_valence_band_eV": 0.47, "below_conduction_band_eV": 0.02, "kind": "shallow donor"}]}, "structure": {"cell": {"a": 4.488, "b": 7.453, "c": 8.124, "beta": 93.62}, "sites": [["Cu", "2e", 0.4605, 0.25, 0.3385], ["Au", "2a", 0, 0, 0], ["Se", "2e", 0.5676, 0.25, 0.632], ["Se", "2e", 0.6541, 0.25, 0.0675], ["Se", "4f", 0.1038, 0.4995, 0.3054]], "relaxed_in": "r²SCAN", "starting_structure": "a measured one from the Crystallography Open Database"}, "ground_state": {"method": "r²SCAN", "program": "our DFT code", "energy_above_hull_meV_per_atom": 0, "magnetic_order": "none"}, "notes_on_the_results": {"notes": ["Charges from +1 to −3 were calculated, in a supercell of 48 atoms whose images lie 11.0 Å apart. There, at one mean-value k-point, away from Γ, VASP relaxed 22 defect structures with PBEsol, and then, with r²SCAN, the best at each charge that the defect held. A relaxation stops, often at its first step in the second functional, once it is predicted to gain under 4 meV more in the first or 8 meV in the second, and that gain is counted. One that runs out of steps may have up to 50 meV left. The size correction (after Kumagai and Oba) uses a static permittivity of 12 to 22 by axis. Of three sites it is on the one that is lowest at a charge of +1, by 0.05 and 0.09 eV in PBEsol. Its other charges were started only there, and on another site its levels may differ.", "VASP then ran HSE06 on three of the defect's structures and on the perfect cell, with the atoms held. Those are the states that were stable in r²SCAN or might become so, and the hybrid hasn't tested any other charge. The valence-band top is the perfect cell's highest level, moved by r²SCAN's step from its k-point to the true top, and the gap of 0.5 eV is HSE06's by our DFT code. These values leave out spin–orbit coupling, which widens the ground state's gap by 0.02 eV.", "As the Fermi level rises through the gap, the defect's charge goes from +1 to 0. (+1/0) is shallow: no deeper state of its electron was found, and a hydrogen-like model with a calculated band mass of 0.36 free-electron masses binds it by roughly 0.017 eV. No negative state was found to be stable in the gap (though the crossing (+1/−1) lies only 0.24 eV inside the conduction band).", "Counting from the valence-band top, the study from r²SCAN's energies, in the same gap, has (+1/0) shallow, about 0.017 eV from the conduction-band bottom by a hydrogen-like model.", "At a charge of +1, it has 2 Au at 2.16 Å, where Se had 1 Cu at 2.42 Å and 2 Au at 2.51 Å (of which 1 Cu is now 3.64 Å away), and lies 0.7 Å off the site, and one Cu atom has moved 0.7 Å away from the defect's site."], "on_the_method": {"known_error": "Twenty donors' levels were 0.13 eV from measured ones on average, but the eight deeper than 0.1 eV were 0.3 off and the worst 1.2."}}, "run_times": {"this_property": ["Our DFT code, r²SCAN single point (12 atoms, 45 k-points): 13 s on 4 vCPUs (Intel Xeon).", "Our DFT code, HSE06 single point with band energies (12 atoms, 54 k-points, bands at 8 k-points): 5.4 min on 16 vCPUs (Intel Xeon).", "Our DFT code, HSE06 single point (12 atoms, 54 k-points): 2.1 min on 16 vCPUs (Intel Xeon).", "Our DFT code, r²SCAN single point with band energies (12 atoms, 72 k-points, bands at 4 k-points): 19 s on 4 vCPUs (Intel Xeon).", "Our DFT code, r²SCAN DFPT Γ-point phonons, permittivity and Born charges with their ground state (12 atoms, 160 k-points, further k-points of its own for the field's response): 6.1 min on 16 vCPUs (AMD EPYC).", "pydefect, finite-size charge corrections, 25 runs: 2 to 4 s each on 4 vCPUs, summing to 69 s.", "Its runs, timed or not, include those on the perfect crystal, and the semilocal search for the defect's structures."]}}